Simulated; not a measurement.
{"formula": "Na3MnCr3O8", "space_group": "R-3m", "property": "magnetic ordering temperature, exchange couplings and magnons", "method": {"name": "r²SCAN+U (U = 1.7 eV on Mn and 1 eV on Cr) fit to collinear orders' energies, with a classical Monte Carlo", "program": "The DFT code and UppASD 6.0.2", "known_error": "On oxides and fluorides with a U it was mostly too low, and came within a quarter of the measured ordering temperature for 7 of 9 in our first test but only 1 of 11 in a second, where it gave 0.1 to 2 times the measured one, and it was far too high for a ferromagnetic iodide."}, "notes": ["These values belong to the calculated collinear order, which may well not be the real one, and another order would have others.", "The couplings are from the energies of collinear orders, with the relaxed crystal held. 14 runs were made, in cells of up to 30 atoms. The k-meshes have 30 to 64 points. The order's distortion, which is averaged out of the structure, is left out of these runs too. It lowers the calculated order, so the model can understate that order's stability and its ordering temperature.", "The model leaves out anisotropy, which can hold a collinear order against a small gain.", "The Curie–Weiss temperature is much rougher than an ordering temperature, and can have the wrong sign where couplings compete.", "A coupling's neighbours are the number of such pairs that an atom of its first site has, on average.", "With the same couplings, quantum spins S would have mean-field and Curie–Weiss temperatures (S + 1)/S times as large as these classical ones.", "With a U the couplings and magnons may still be too strong. Classical spins order too low, which can hide that in the temperature.", "The remaining notes are on the crystal's structure and ground state.", "A non-collinear magnetic order, of which none was calculated, may be lower.", "In our tests on oxides, the gap in r²SCAN with a U missed measured ones by 0.5 eV on average, and was about as often too wide as too narrow.", "r²SCAN+U can choose the wrong magnetic order, or give one to a crystal that really has none."], "caution": "Some of these results are doubtful; see the notes after them.", "structure": {"cell": {"a": 5.874, "c": 16.153}, "sites": [["Na", "9d", 0.5, 0, 0.5], ["Mn", "3a", 0, 0, 0], ["Cr", "9e", 0.5, 0, 0], ["O", "6c", 0, 0, 0.2677], ["O", "18h", 0.1601, 0.8399, 0.063]], "relaxed_in": "r²SCAN+U (U = 1.7 eV on Mn and 1 eV on Cr)", "starting_structure": "a calculated one, made by putting other elements into a structure from the Materials Project or the Crystallography Open Database and relaxing it with the learned potential PET-OMat"}, "values": {"neel_temperature_K": null, "mean_field_temperature_K": null, "curie_weiss_temperature_K": -30, "model_keeps_the_order": false, "magnon_bandwidth_meV": null, "mean_spins_with_what_they_induce_μB": {"Mn": 3.0, "Cr": 3.0}, "chief_couplings": [{"pair": "Mn–Cr", "distance_Å": 2.94, "neighbours": 6, "spins": "33% opposed", "J_meV": 6.12}, {"pair": "Mn–Cr", "distance_Å": 5.09, "neighbours": 6, "spins": "67% opposed", "J_meV": 0.2}, {"pair": "Mn–Cr", "distance_Å": 5.65, "neighbours": 6, "spins": "67% opposed", "J_meV": 0.04}, {"pair": "Cr–Cr", "distance_Å": 2.94, "neighbours": 4, "spins": "67% opposed", "J_meV": -7.91}, {"pair": "Cr–Cr", "distance_Å": 5.09, "neighbours": 4, "spins": "33% opposed", "J_meV": 0.35}, {"pair": "Mn–Mn", "distance_Å": 5.87, "neighbours": 6, "spins": "67% opposed", "J_meV": -2.78}]}, "ground_state": {"method": "r²SCAN+U", "program": "dft", "energy_above_hull_meV_per_atom": 0, "magnetic_order": "antiferromagnetic"}, "notes_on_the_results": {"notes": ["They are fitted to E = −Σ J e·e over pairs of unit vectors, so a positive J favours parallel spins. There are 7 couplings, out to 5.9 Å, which take in those of longer bonds. Of the couplings, 1 is too small to tell from none, and taken as none. The fit has no separate term for 2 bonds within that reach, the shortest at 5.87 Å, so their couplings are either missing or taken in by others. The fit misses the energies by 0.06 meV per spin, where those energies span 31 meV per spin.", "All of one atom's couplings add up to: Mn +17.3, Cr +14.9 meV. In such a sum each counts as positive where it favours this order. In the model, parallel spins lie 12 meV per spin above this order, with the structure held.", "Cooled in UppASD, the model ends in a spiral or canted state, 4.0 meV per spin below this order. That gain is 34.2% of the cooled state's energy. In that state the Cr–Cr pairs at 2.94 Å that are parallel in this order have a mean cosine of −0.50, and the Mn–Cr pairs at 2.94 Å that are opposed in this order have a mean cosine of +0.50.", "In a classical Monte Carlo (UppASD) the cooled state orders at 32 K, against 91 K in mean field. Since that state isn't the collinear order that was calculated, neither of its temperatures is given as a value. In one direction its order has next to no stiffness, since its layers or chains are hardly coupled or since couplings cancel, and a lone layer or chain of such spins never quite orders. So the Monte Carlo's figure is only an estimate: the temperature at which the order spreads across the finite sample that was simulated, or across one of its layers. Whether and where the real crystal orders would depend on its anisotropy and on quantum fluctuations, which are left out.", "The remaining notes are on the crystal's structure and ground state.", "In its magnetic order, a distortion shifts atoms by up to 0.02 Å, which is averaged out in the structure that is given."]}, "run_times": {"this_property": ["r²SCAN+U single point, 7 runs (30 atoms, spin-polarised): from 6 s (30 k-points) to 35 s (36 k-points) on 16 vCPUs, summing to 2.2 min.", "r²SCAN+U single point, 7 runs (spin-polarised): from 20 s (15 atoms, 4×4×4 k-mesh) to 33 s (30 atoms, 32 k-points) on 4 vCPUs (Intel Xeon), summing to 3.2 min.", "UppASD, classical Heisenberg Monte Carlo temperature scan with the model's ground state (8 spins and 66 couplings per cell, supercells of some thousands of spins): 2.4 min on 16 vCPUs (Intel Xeon).", "Together these used 87 vCPU-minutes."]}}